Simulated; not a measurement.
{"property": "capture of carriers at a defect's level", "host": "silicon", "formula": "Si", "space_group": "Fd-3m", "defect": "Bi on a site of Si next to a vacancy of Si", "symbol": "Bi_Si–v_Si", "level": "(+1/0)", "series": ["Capture at the levels of Bi_Si–v_Si in silicon", "Capture at the (+1/0) level of Bi_Si in silicon, alone and with a neighbouring defect", "Capture at the (+1/0) level of v_Si in silicon, alone and with a neighbouring defect"], "method": "Every value is calculated by DFT, and not measured, in our plane-wave PAW DFT code. Each is under its method's name: the screened hybrid HSE06; DD-r²SCAN, which is r²SCAN with a share of 1/ε∞ = 0.089 of unscreened exact exchange; the middle-range hybrid HISS; or plain r²SCAN, whose gap is too narrow. The cell has 216 sites, on r²SCAN's lattice, with a shifted 2×2×2 k-mesh and smooth cutoffs centred on 300 eV (HSE06 and HISS) and 330 eV (DD-r²SCAN and r²SCAN). Each charge's start came from a search of many sites, shapes and spins in r²SCAN and HSE06, on an earlier build. HSE06 relaxed those starts. To find two states that a downhill path joins, one charge's structure is then given the other charge and relaxed. Each method relaxed both states at those spins, and followed each along the line through the minima, with closed shells kept unpolarised. Lower electronic states were searched for at both minima's structures, and not at the other points. The points take a looser SCF tolerance than the default, which moved a test's energy by under 0.2 meV. Where the carrier leaves its orbital on the defect, the difference of the two curves is extended as a straight line. Levels have Kumagai and Oba's correction (Phys. Rev. B 89, 195205), and count from that method's own band edges. Cross-sections follow Alkauskas, Yan and Van de Walle (Phys. Rev. B 90, 075202), on each method's anharmonic curves. All take HSE06's electron–phonon coupling with the bands within 26 meV of the edge, uncorrected for the cell's charge, and a point charge's Sommerfeld factor at HSE06's harmonic mean mass. That analysis is by our own code. There is no spin–orbit coupling, dispersion term, vibrational entropy or narrowing of the gap by vibrations.", "lab_check": {"result": "This kind missed most of the marks that were set before it was compared with measurements. Only its levels passed. The figures are HSE06's, mostly for Si, Ge and GaN, and no gate oxide or silicon nitride was checked.", "levels": "Passed in HSE06 and DD-r²SCAN, and missed in the other two. 55 of 57 were found, and missed by 0.13 eV on average (10% of the gap), and by up to 0.67. DD-r²SCAN's missed by 0.13, HISS's by 0.18 and r²SCAN's by 0.28. Differences within a host missed by 0.14 eV, which is 90% of their mean size, though those over 0.2 eV had the right sign in 93% of pairs. The only three in oxides (Ga₂O₃ and ZnO) were all about 0.4 eV too shallow (34 to 71% of their depth). HSE06's gaps of GaN and AlN are 8% too narrow, and the other hybrids' 5 to 16% too wide. Oxides' gaps may be further off.", "relaxation_energies": "Missed. 20 were too large by 0.17 eV on average (53% of the measured mean), as an offset and not a factor, and the other hybrids' were larger still. In GaN about 0.07 eV of that comes from how the measured ones are defined. Changes within a host were good to 28%, and those over 0.1 eV had the right sign in 96% of pairs. Ten phonon energies were 37% too low, largely as they leave out the ions beyond the cell.", "light": "Missed. All 16 energies were too low, by 0.45 eV on average (17%; DD-r²SCAN's missed by 12% and HISS's by 11%) and by up to 1.3 in ZnO, though changes over 0.2 eV within a host all had the right sign. Ten widths in GaN were within 11% on average, but their order was unreliable.", "cross_sections": "Missed badly. 30 of 44 got a value. The 16 that release under three times their relaxation energy were off by a median factor of 10, and by up to 10⁵. The other 14 were off by a median factor of about 6,000, and by up to 10¹⁰ or more, nearly all too low, as were all 7 at attractive centres.", "barriers": "Missed. The cross-sections' own had a value for only 11, which missed by 0.02 eV on average, or as much as their size. Of the 16 classical barriers on the curves, 8 were under 0.1 eV, and the rest were 0.12 to 2.3 eV. So a high barrier or a small cross-section here doesn't show that the real capture is slow."}, "known_error": "A random sample, of 69 levels of 25 defects, was repeated in HSE06 in a cell about twice as large, at one k-point. In gaps over 2 eV the levels moved by 0.3% of the gap on average, the relaxation energies by 1.5% of their mean and the barriers by 5% of theirs. In narrower gaps those were 1.3%, 7% and 27%, the last mostly in a few cases. Cross-sections typically moved under twofold, but at worst by over 10⁵ (in Ge). By the later, fuller set of those repeats, about one in nine distances between the minima, and one in seven Huang–Rhys factors, moved by 10% or more. Searching 26 crossings in all coordinates changed their barriers by about 20% of their mean, and lowered 5 by over 0.1 eV. In a small cell, VASP's HSE06 repeated 172 sums of the two relaxation energies to 0.3% of their mean in the wider gaps, and to 0.5% in the narrower. In one more it ended in another electronic state, and was 55% higher. A barrier that rests on an extended curve is rough. Searching 61 defects again, with three times the random moves, found a lower state at 7 of their 183 stable charges (4%).", "definitions": "Q is the mass-weighted distance along the straight line from the higher charge's minimum (x = 0) to the lower's (x = 1). A charge's relaxation energy is its energy at the other's structure above its own minimum. Its phonon energy is from the cell's curvature along Q about that minimum, and its Huang–Rhys factor counts the phonons in its relaxation. A barrier on the curves is the least classical energy at which the two states meet, with the carrier at its band's edge. Tunnelling or a crossing off the line can make a real activation energy far lower, and a repulsive centre's field adds to it. Marcus's is (released − λ)²/4λ, for the mean relaxation energy λ, where the two are within twofold. A capture is inverted if it releases more than the final charge's relaxation energy. Light's energies are vertical ones, between the level and that band's edge. They're given where they lie in the gap and both charges keep the carrier on the defect, and don't show that it glows. A width is at half height, for a Gaussian. It takes one vibration along the line for all those in the cell, and so is narrower than they would give wherever soft and stiff ones both take part. A cross-section is for direct capture by many phonons alone, into one final structure, and is the coefficient over √(3kT/m), with the density-of-states mass. It leaves out capture through excited or hydrogen-like states, other vibrations, Auger capture and light, so a real one can be far larger. The carrier is taken to be in its band, though many oxides trap holes by themselves. A host's atom between the sites, with an empty site beside it, has sometimes just swung aside by about 1 Å, with its bonds whole. A small v is a vacancy.", "notes_with_values_in_HSE06_unless_they_name_another_method": ["Some of these results are doubtful; see the notes after them."], "band_gap_eV": {"HSE06": 1.14, "DD-r²SCAN": 1.15, "HISS": 1.42, "r²SCAN": 0.77}, "level_above_valence_band_eV": {"HSE06": 0.18, "DD-r²SCAN": 0.13, "HISS": 0.29, "r²SCAN": 0.04}, "distance_between_the_minima_u½Å": {"HSE06": 1.73, "DD-r²SCAN": 1.56, "HISS": 1.73, "r²SCAN": 1.39}, "longest_move_of_an_atom_Å": {"HSE06": 0.17, "DD-r²SCAN": 0.13, "HISS": 0.2, "r²SCAN": 0.08}, "states": [{"charge": 1, "net_spin_μB": 2, "structure_in_HSE06": "One Bi lies 0.69 Å from a 4-fold site of Si, with 6 Si at 2.72 to 3.43 Å. A 4-fold site of Si is empty, 1.67 Å from the Bi.", "relaxation_is_a_rough_one_from_an_extended_curve_in": "DD-r²SCAN", "relaxation_energy_eV": {"HSE06": 0.07, "DD-r²SCAN": 0.06, "HISS": 0.12, "r²SCAN": 0.03}, "phonon_energy_meV": {"HSE06": 16, "DD-r²SCAN": 16, "HISS": 19, "r²SCAN": 10}, "Huang_Rhys_factor": {"HSE06": 4.6, "DD-r²SCAN": 4.1, "HISS": 6.2, "r²SCAN": 2.5}}, {"charge": 0, "net_spin_μB": 1, "structure_in_HSE06": "One Bi lies 0.64 Å from a 4-fold site of Si, with 6 Si at 2.70 to 3.39 Å. A 4-fold site of Si is empty, 1.71 Å from the Bi.", "relaxation_energy_eV": {"HSE06": 0.09, "DD-r²SCAN": 0.08, "HISS": 0.13, "r²SCAN": 0.02}, "phonon_energy_meV": {"HSE06": 16, "DD-r²SCAN": 16, "HISS": 19, "r²SCAN": 10}, "Huang_Rhys_factor": {"HSE06": 5.8, "DD-r²SCAN": 4.7, "HISS": 6.6, "r²SCAN": 2.3}}], "electron_capture": {"reaction": "Bi_Si–v_Si(+1) + e⁻ → Bi_Si–v_Si(0)", "centre": "attractive", "energy_released_eV": {"HSE06": 0.96, "DD-r²SCAN": 1.02, "HISS": 1.13, "r²SCAN": 0.73}, "barrier_rests_on_an_extended_curve_in": "DD-r²SCAN and r²SCAN", "barrier_on_the_curves_eV": {"HSE06": "not found, as the level stops moving", "DD-r²SCAN": "over 2.5", "HISS": "not found, as the level stops moving", "r²SCAN": "over 2.5"}, "Marcus's_barrier_eV": {"HSE06": 2.28, "DD-r²SCAN": "over 2.5", "HISS": 2.08, "r²SCAN": "over 2.5"}, "emitted_light_eV": {"HSE06": 0.86, "DD-r²SCAN": 0.94, "HISS": 1.0, "r²SCAN": 0.71}, "its_width_at_0_K_eV": {"HSE06": 0.09, "DD-r²SCAN": 0.08, "HISS": 0.11, "r²SCAN": 0.04}, "absorbed_light_that_frees_the_carrier_eV": {"HSE06": 1.03, "HISS": 1.25, "r²SCAN": 0.76}, "doubts_on_the_cross_section": "An attractive centre often captures much faster through its hydrogen-like states.", "direct_multiphonon_cross_section_at_300_K_cm²": {"DD-r²SCAN": "under 1e-24", "r²SCAN": "under 1e-24"}, "in_HSE06": {"coupling_eV_per_u½Å": 0.015, "coupling_taken_at": "Bi_Si–v_Si(0)", "Sommerfeld_factor_at_300_K": 7.4}}, "hole_capture": {"reaction": "Bi_Si–v_Si(0) + h⁺ → Bi_Si–v_Si(+1)", "centre": "neutral", "energy_released_eV": {"HSE06": 0.18, "DD-r²SCAN": 0.13, "HISS": 0.29, "r²SCAN": 0.04}, "barrier_rests_on_an_extended_curve_in": "HSE06, DD-r²SCAN and HISS", "barrier_on_the_curves_eV": {"HSE06": "0.1 to 0.2, by where the extension begins", "DD-r²SCAN": 0.02, "HISS": 0.08, "r²SCAN": 0.0}, "Marcus's_barrier_eV": {"HSE06": 0.03, "DD-r²SCAN": 0.01, "HISS": 0.06, "r²SCAN": 0.0}, "emitted_light_eV": {"HSE06": 0.11, "HISS": 0.17}, "its_width_at_0_K_eV": {"HSE06": 0.06, "HISS": 0.1}, "absorbed_light_that_frees_the_carrier_eV": {"HSE06": 0.28, "DD-r²SCAN": 0.21, "HISS": 0.42, "r²SCAN": 0.07}, "direct_multiphonon_cross_section_at_300_K_cm²": {"DD-r²SCAN": 8.3e-15, "HISS": 1.4e-15, "r²SCAN": 1.4e-14}, "its_range_among_the_hybrids_in_decades": 0.8, "in_HSE06": {"coupling_eV_per_u½Å": 0.013, "coupling_taken_at": "Bi_Si–v_Si(+1)", "Sommerfeld_factor_at_300_K": 1.0}}, "agreement_between_methods": {"the_level_lies": {"in the gap's lower half": "HSE06, DD-r²SCAN, HISS and r²SCAN"}, "the_lower_barrier_on_the_curves_is": {"the hole's": "DD-r²SCAN and r²SCAN"}, "the_electron's_capture_is": {"inverted": "HSE06, DD-r²SCAN, HISS and r²SCAN"}, "the_hole's_capture_is": {"inverted": "HSE06, DD-r²SCAN, HISS and r²SCAN"}, "range_of_λ_among_the_hybrids_as_percent_of_its_mean": 55}, "atoms_in_HSE06": {"orbital_that_takes_the_carrier": "By Löwdin's projections at x = 0.5 and one k-point, which can make like atoms differ, it has 40% on Si3 (mostly p), 9% on Si6 (mostly p) and 7% on Bi1 (mostly s), and 12% on the half of the atoms that is furthest from the defect.", "bonds_and_near_distances_that_change_most_Å_from_+1_to_0": ["Si3–Si1 4.050 → 3.874", "Si2–Si3 4.051 → 3.875", "Si6–Bi1 2.751 → 2.705", "Si2–Si1 3.960 → 3.921", "Si11–Si7 2.395 → 2.362", "Si6–Si10 2.368 → 2.348", "Si12–Si9 2.385 → 2.367", "Si8–Si13 2.385 → 2.367", "Si14–Si10 2.376 → 2.359"], "shortest_distances_between_a_vacancy's_neighbours_Å": ["Si–Bi 3.35 → 3.35 (3.85 in the perfect crystal)", "Si–Bi 3.35 → 3.35 (3.85 in the perfect crystal)", "Si–Bi 3.43 → 3.39 (3.85 in the perfect crystal)", "Si–Si 3.96 → 3.92 (3.85 in the perfect crystal)", "Si–Si 4.05 → 3.87 (3.85 in the perfect crystal)", "Si–Si 4.05 → 3.88 (3.85 in the perfect crystal)"], "columns": "atom | place at x = 0, in Å from the defect's middle | move to x = 1, in Å | moments at x = 0 and 1, in μB", "nearest_atoms": ["Bi1 | 0.47 0.50 -0.47 | 0.05 -0.02 -0.05 | 0.11 0.04", "Si1 | -1.87 -1.86 -0.93 | 0.00 0.01 0.02 | 0.41 0.40", "Si2 | 0.94 -1.86 1.86 | -0.02 0.01 0.00 | 0.41 0.40", "Si3 | -1.92 1.01 1.92 | 0.07 -0.15 -0.07 | 0.02 -0.37", "Si4 | 2.28 2.25 0.55 | 0.00 0.00 -0.02 | 0.09 0.07", "Si5 | -0.55 2.25 -2.28 | 0.02 0.00 0.00 | 0.09 0.07", "Si6 | 2.26 -0.59 -2.26 | 0.03 0.03 -0.03 | 0.02 -0.06", "Si7 | -3.17 -0.54 3.17 | -0.03 0.03 0.03 | 0.01 -0.04", "Si8 | -0.41 2.24 3.21 | -0.05 -0.03 -0.02 | 0.00 -0.03", "Si9 | -3.21 2.24 0.41 | 0.02 -0.03 0.05 | 0.00 -0.03", "Si10 | 3.58 0.87 -3.58 | 0.03 0.00 -0.03 | 0.01 -0.01", "Si11 | -4.54 0.87 4.54 | -0.02 -0.01 0.02 | 0.00 -0.03", "Si12 | -4.56 3.59 1.84 | 0.01 -0.01 -0.01 | 0.00 -0.03", "Si13 | -1.84 3.59 4.56 | 0.01 -0.01 -0.01 | 0.00 -0.03", "Si14 | 4.95 -0.50 -4.95 | 0.01 0.00 -0.01 | 0.00 -0.01"]}, "curves_in_HSE06": {"columns": "x | Q in u½Å | the cell's energy in eV above its own minimum, of Bi_Si–v_Si(+1) | of Bi_Si–v_Si(0). Brackets mark a point that the curve leaves out, as one charge's electrons are changing their state there or before it, and a dash one that wasn't obtained.", "points": ["-4.76 | -8.23 | 2.589 | –", "-3.55 | -6.14 | 1.406 | (1.763)", "-2.41 | -4.17 | 0.621 | (1.021)", "-1.28 | -2.21 | 0.165 | (0.474)", "0.00 | 0.00 | 0.000 | 0.093", "0.25 | 0.43 | 0.005 | 0.053", "0.50 | 0.86 | 0.020 | 0.023", "0.75 | 1.30 | 0.044 | 0.006", "1.00 | 1.73 | 0.073 | 0.000", "2.23 | 3.85 | 0.302 | 0.134", "3.63 | 6.28 | (0.895) | 0.569", "5.20 | 8.98 | (1.835) | 1.469", "6.50 | 11.23 | – | 2.576"]}, "host_crystal": {"primitive_cell_Å": ["0.0000 2.7221 -2.7221", "-2.7221 -2.7221 0.0000", "0.0000 2.7221 2.7221"], "supercell_matrix": [[-3, -6, -3], [-3, 0, 3], [-3, 0, -3]], "nearest_image_Å": 16.3, "means_over_directions_in_HSE06": {"optical_permittivity": 11.22, "static_permittivity": 11.2}, "masses_of_one_band_and_valley_in_HSE06": {"electron": {"density_of_states": 0.32, "harmonic_mean": 0.26}, "hole": {"density_of_states": 0.57, "harmonic_mean": 0.22}}}, "notes_on_the_results": {"notes_with_values_in_HSE06_unless_they_name_another_method": ["Bi_Si–v_Si(+1) has parallel spins that are shared among several atoms, which a hybrid's single determinant may favour too much.", "In the search for starts Bi_Si–v_Si(+1) had another spin within 0.1 eV, so its spin is undecided.", "In the search for starts Bi_Si–v_Si(0) had another spin within 0.1 eV, so its spin is undecided.", "Bi_Si–v_Si(0) has opposed moments, and may be a broken-symmetry stand-in for its true spin state.", "In HSE06 and HISS the level stops moving along the line before it reaches the conduction band. An excited state, which an extended curve may follow, or other motions could still take it there, so this doesn't show that electrons are captured slowly.", "In DD-r²SCAN Bi_Si–v_Si(+1) changes its electronic state on the way to the valence band, probably as its remaining electron hops to the carrier's atom. Its curve is extended from before that change."]}, "run_times": ["HSE06 relaxation and search for lower electronic states in our DFT code, 3 runs (215 atoms): 37 to 45 s each on one H200.", "HSE06 in our DFT code: both charges' relaxations, the points of both curves, and the searches for lower electronic states (215 atoms): 389 s on one H200.", "HSE06 relaxation of the perfect supercell, and band edges in the primitive cell, in our DFT code (216 atoms): 23 s on one H200.", "HSE06 electron–phonon couplings with the band edges in our DFT code (215 atoms): 269 s on one H200.", "DD-r²SCAN in our DFT code: both charges' relaxations, the points of both curves, and the searches for lower electronic states (215 atoms): 562 s on one H200.", "DD-r²SCAN relaxation of the perfect supercell, and band edges in the primitive cell, in our DFT code (216 atoms): 18 s on one H200.", "HISS in our DFT code: both charges' relaxations, the points of both curves, and the searches for lower electronic states (215 atoms): 441 s on one H200.", "HISS relaxation of the perfect supercell, and band edges in the primitive cell, in our DFT code (216 atoms): 29 s on one H100.", "r²SCAN in our DFT code: both charges' relaxations, the points of both curves, and the searches for lower electronic states (215 atoms): 2,564 s on 32 vCPUs (AMD EPYC).", "r²SCAN relaxation of the perfect supercell, and band edges in the primitive cell, in our DFT code (216 atoms): 31 s on 32 vCPUs (AMD EPYC)."]}